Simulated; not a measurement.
{"series": "Mo(N(CH3)2)* + O* → Mo(CH3NCH2)* + OH*, on the clean faces of conductors", "what_changes": "the face", "about": "These values are gathered from the members' own records, and the series may have further members that aren't given here. A pair of members is compared in the methods that have both. The methods disagree on it if two put it in opposite orders, each by more than any stated margin, and it's otherwise too close to tell if one is within that margin. Signs are counted likewise. A percentage is null where the mean size is within the margin. Agreement between methods doesn't show that they're right.", "quantities": [{"quantity": "the reaction's energy, in eV", "methods_and_checks": ["Plane-wave PAW DFT. rev-vdW-DF2 made the structures and vibrations, from starts that learned potentials proposed, and r²SCAN+rVV10, optB88-vdW and RPBE are single points on those structures. optB88-vdW is close kin to rev-vdW-DF2, so their agreement shows little, and RPBE has no dispersion, so it binds large fragments too weakly. A star marks what is adsorbed. Each fragment is alone in its cell on a clean face, where a film that grows is crowded and rough. Energies are electronic, with no zero-point energy unless they say so. Against 9 binding energies of H, O and small molecules on Ru, Rh and Ir, derived from measurements, the mean absolute error was 0.33 eV (29% of the mean size) in rev-vdW-DF2, 0.49 (43%) in r²SCAN+rVV10, 0.33 (29%) in optB88-vdW and 0.29 (25%) in RPBE. In rev-vdW-DF2, all of them were too strong. RPBE's error is mostly that of NH₃ and two alkanes, which it binds too weakly or not at all. In rev-vdW-DF2, 7 differences between them of over 0.2 eV (0.61 on average) were 25% off, and 100% had the right sign. So rev-vdW-DF2 missed our pass mark (0.2 eV and 25%, with differences under 50% off and 85% right in sign). Trends between faces are barely tested. No measured case had a halogen, a precursor or a large ligand, or was on Mo or a compound. In all 26 whole reactions that were checked against tabulated enthalpies (of metal halides, carbonyls and RuO₄), all four methods put the way from the gaseous precursor to the film too far uphill, by a mean 1.6 to 1.9 eV a molecule (47% to 57% of the mean size). Their spread doesn't show this error, and how it's shared among the steps is unknown."], "members": [{"member": "Mo(110)", "rev-vdW-DF2": 0.35, "r²SCAN+rVV10": 0.3, "optB88-vdW": 0.48, "RPBE": 0.56}, {"member": "Mo(111)", "rev-vdW-DF2": 0.6, "r²SCAN+rVV10": 0.54, "optB88-vdW": 0.65, "RPBE": 0.6}, {"member": "Mo(321)", "rev-vdW-DF2": 0.04, "r²SCAN+rVV10": -0.01, "optB88-vdW": 0.1, "RPBE": 0.0}], "agreement": {"margin": 0.05, "all methods but RPBE": {"on_each_member's_sign": {"agree": 2, "disagree": 0, "too_close_to_tell": 1}, "on_each_pair's_order": {"agree": 3, "disagree": 0}}, "all methods": {"on_each_member's_sign": {"agree": 2, "disagree": 0, "too_close_to_tell": 1}, "on_each_pair's_order": {"agree": 2, "disagree": 0, "too_close_to_tell": 1}}, "r²SCAN+rVV10 against rev-vdW-DF2": {"on_each_member's_sign": {"agree": 2, "disagree": 0, "too_close_to_tell": 1}, "on_each_pair's_order": {"agree": 3, "disagree": 0}, "mean_difference": -0.0533, "mean_absolute_difference_as_percent_of_the_mean_size": 16.2, "mean_absolute_difference_in_changes_between_members_as_percent_of_their_mean_size": 1.8}, "optB88-vdW against rev-vdW-DF2": {"on_each_member's_sign": {"agree": 2, "disagree": 0, "too_close_to_tell": 1}, "on_each_pair's_order": {"agree": 3, "disagree": 0}, "mean_difference": 0.08, "mean_absolute_difference_as_percent_of_the_mean_size": 24.2, "mean_absolute_difference_in_changes_between_members_as_percent_of_their_mean_size": 14.3}, "RPBE against rev-vdW-DF2": {"on_each_member's_sign": {"agree": 2, "disagree": 0, "too_close_to_tell": 1}, "on_each_pair's_order": {"agree": 2, "disagree": 0, "too_close_to_tell": 1}, "mean_difference": 0.0567, "mean_absolute_difference_as_percent_of_the_mean_size": 25.3, "mean_absolute_difference_in_changes_between_members_as_percent_of_their_mean_size": 44.6}}}, {"quantity": "the barrier, as the rise from the reactants to the highest of them, the top and the products, in eV", "methods_and_checks": ["Plane-wave PAW DFT. rev-vdW-DF2 made the structures and vibrations, from starts that learned potentials proposed, and r²SCAN+rVV10, optB88-vdW and RPBE are single points on those structures. optB88-vdW is close kin to rev-vdW-DF2, so their agreement shows little, and RPBE has no dispersion, so it binds large fragments too weakly. A star marks what is adsorbed. Each fragment is alone in its cell on a clean face, where a film that grows is crowded and rough. Energies are electronic, with no zero-point energy unless they say so. Against 15 barriers of small molecules on Ru, Rh, Ir and NiAl, derived from measurements (three are those of functionals that match molecular beams, one of them RPBE), the mean absolute error was 0.41 eV (46% of the mean size) in rev-vdW-DF2, 0.50 (55%) in r²SCAN+rVV10, 0.35 (39%) in optB88-vdW and 0.16 (18%) in RPBE. On average rev-vdW-DF2 put the 7 from the gas 0.56 eV (77%) too low, the 5 splittings on the surface 0.29 eV (31%) too low and the 3 recombinations 0.28 eV (22%) too high. In rev-vdW-DF2, 29 differences between them of over 0.2 eV (0.87 on average) were 58% off, and 86% had the right sign. So rev-vdW-DF2 missed our pass mark (0.2 eV and 25%, with differences under 50% off and 85% right in sign). RPBE met it. Trends between faces are barely tested. No measured case had a halogen, a precursor or a large ligand, or was on Mo or a silicide. In all 26 whole reactions that were checked against tabulated enthalpies (of metal halides, carbonyls and RuO₄), all four methods put the way from the gaseous precursor to the film too far uphill, by a mean 1.6 to 1.9 eV a molecule (47% to 57% of the mean size). Their spread doesn't show this error, and how it's shared among the steps is unknown."], "members": [{"member": "Mo(110)", "rev-vdW-DF2": 1.48, "r²SCAN+rVV10": 1.49, "optB88-vdW": 1.61, "RPBE": 1.71}, {"member": "Mo(111)", "rev-vdW-DF2": 1.06, "r²SCAN+rVV10": 1.11, "optB88-vdW": 1.12, "RPBE": 1.04}, {"member": "Mo(321)", "rev-vdW-DF2": 1.23, "r²SCAN+rVV10": 1.34, "optB88-vdW": 1.28, "RPBE": 1.46}], "agreement": {"margin": 0.05, "all methods but RPBE": {"on_each_member's_sign": {"agree": 3, "disagree": 0}, "on_each_pair's_order": {"agree": 3, "disagree": 0}}, "all methods": {"on_each_member's_sign": {"agree": 3, "disagree": 0}, "on_each_pair's_order": {"agree": 3, "disagree": 0}}, "r²SCAN+rVV10 against rev-vdW-DF2": {"on_each_member's_sign": {"agree": 3, "disagree": 0}, "on_each_pair's_order": {"agree": 3, "disagree": 0}, "mean_difference": 0.0567, "mean_absolute_difference_as_percent_of_the_mean_size": 4.5, "mean_absolute_difference_in_changes_between_members_as_percent_of_their_mean_size": 23.8}, "optB88-vdW against rev-vdW-DF2": {"on_each_member's_sign": {"agree": 3, "disagree": 0}, "on_each_pair's_order": {"agree": 3, "disagree": 0}, "mean_difference": 0.08, "mean_absolute_difference_as_percent_of_the_mean_size": 6.4, "mean_absolute_difference_in_changes_between_members_as_percent_of_their_mean_size": 19.0}, "RPBE against rev-vdW-DF2": {"on_each_member's_sign": {"agree": 3, "disagree": 0}, "on_each_pair's_order": {"agree": 3, "disagree": 0}, "mean_difference": 0.147, "mean_absolute_difference_as_percent_of_the_mean_size": 12.7, "mean_absolute_difference_in_changes_between_members_as_percent_of_their_mean_size": 59.5}}}]}